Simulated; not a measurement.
{"material": "amorphous Si₀.₉Al₀.₁O₁.₉₅ on 4H-SiC", "family": "amorphous insulators on GaN and silicon carbide", "design": {"channel": "4H-SiC", "host": "Si", "guest": "Al", "share": 0.1, "nitrogen": 0}, "what": "one cell of amorphous Si₀.₉Al₀.₁O₁.₉₅", "formula": "Al4O78Si36", "method": "Quenched from the melt with the learned potential PET-MAD, which also gave the vibrations, and relaxed with its cell in r²SCAN (our DFT code). The gap with vibrations is from one snapshot, so its difference from the gap at rest is noisy. A gap is at Γ. It passes over one filled level for every 20 anions, and up to as many empty ones that are spread over fewer than ten atoms. The optical permittivity is from r²SCAN in VASP.", "check_against_measurements": {"summary": "Barriers for holes were compared with 18 photoemission values from three groups, mostly of simple oxides on GaN. A change of insulator within one group's values was 0.63 eV off, against 1.03 eV for predicting no change, but among the metal oxides alone it was hardly better than predicting no change. Barriers for electrons failed the same check (1.6 eV off, no better than no change), and oxynitrides, the interface's own dipole and the other properties are unchecked.", "properties": {"barrier for holes": {"bar": "missed, with an error in a change of 0.63 eV, where 0.5 was allowed and predicting no change gives 1.03", "least_change_taken_as_resolved": "0.65 eV"}}, "failed": {"barrier for electrons": "an error in a change of 1.63 eV, against a bar of 0.50 and 1.60 for predicting no change"}}, "known_limit": "Against 12 measured cases on GaN and SiC, ten of this method's conduction edges were within about 0.8 eV, as often high as low. MgO's was about 3 eV too low, and that of an oxide of Al and Ti 1.5 eV too high. So a change in the barrier for electrons between insulators was no better than predicting none.", "caveats": ["By our own rule, a cell is partly crystallised if its cations' strongest Bragg peak is over half a perfect crystal's. Glassy ones have 0.15 to 0.4 of it, and some lie between.", "The hybrid's gaps of these glasses can miss those of real films by about 2 eV either way. Silica's is 9.9 eV against a measured 8.9 (Afanas'ev and Stesmans, 2000), and MgO's barriers on GaN are 2.3 eV for holes and 0.1 for electrons, against a measured 1.2 and 2.8 (Supardan and colleagues, 2019)."], "quench_ps": 13.8, "partly_crystallised": false, "density_g_cm3": 2.254, "optical_permittivity_zz": 2.153, "gap_ev": {"r2scan": 5.466, "hse06": 6.598, "dielectric_dependent_pbe0": 9.6, "dielectric_dependent_pbe0_with_vibrations": 9.193}, "cations": {"Al": {"anions_around": 3.75, "median_bond_angstrom": 1.722}, "Si": {"anions_around": 4.0, "median_bond_angstrom": 1.621}}, "largest_force_left_ev_angstrom": 0.036, "structure_from_learned_potential": {"lattice_angstrom": [[12.012, 0.0, 0.0], [0.0, 12.012, 0.0], [0.0, 0.0, 12.012]], "sites_fractional": [["Si", 0.1718, 0.983, 0.3739], ["O", 0.6825, 0.7418, 0.7566], ["Si", 0.0012, 0.6047, 0.9839], ["O", 0.5071, 0.0587, 0.3982], ["O", 0.2799, 0.7654, 0.1807], ["O", 0.6605, 0.5686, 0.6123], ["O", 0.2598, 0.3948, 0.8756], ["Si", 0.1233, 0.3291, 0.1736], ["O", 0.5184, 0.2796, 0.7654], ["Al", 0.6368, 0.3911, 0.0381], ["O", 0.2717, 0.5652, 0.7127], ["O", 0.2433, 0.0674, 0.2952], ["O", 0.6123, 0.9449, 0.6996], ["O", 0.8535, 0.6536, 0.683], ["Si", 0.7693, 0.0609, 0.2459], ["O", 0.9382, 0.0992, 0.5124], ["O", 0.0778, 0.2585, 0.8787], ["O", 0.5296, 0.4856, 0.022], ["O", 0.2096, 0.7006, 0.555], ["O", 0.7726, 0.7131, 0.4117], ["O", 0.231, 0.8613, 0.3713], ["O", 0.1228, 0.5455, 0.9728], ["O", 0.9541, 0.7741, 0.3118], ["O", 0.8956, 0.5595, 0.3092], ["O", 0.8779, 0.349, 0.8843], ["Si", 0.0513, 0.8567, 0.9957], ["Si", 0.2011, 0.2802, 0.9208], ["O", 0.7721, 0.1109, 0.372], ["Si", 0.2453, 0.8623, 0.8387], ["Si", 0.9427, 0.5799, 0.6176], ["Si", 0.4795, 0.1842, 0.4376], ["O", 0.433, 0.4377, 0.2555], ["Si", 0.323, 0.0958, 0.8074], ["O", 0.4823, 0.873, 0.2817], ["O", 0.9613, 0.6338, 0.4949], ["O", 0.3306, 0.5586, 0.0247], ["Si", 0.5687, 0.9651, 0.3226], ["Si", 0.3444, 0.5043, 0.6153], ["O", 0.5447, 0.276, 0.3643], ["O", 0.6537, 0.1164, 0.8216], ["O", 0.1839, 0.7696, 0.76], ["Si", 0.2355, 0.6191, 0.4513], ["Si", 0.8682, 0.1804, 0.4356], ["O", 0.3741, 0.8275, 0.8495], ["Si", 0.8439, 0.327, 0.6358], ["O", 0.0317, 0.8716, 0.1279], ["O", 0.1977, 0.3507, 0.0528], ["O", 0.4344, 0.8783, 0.0552], ["Si", 0.4752, 0.8279, 0.9405], ["O", 0.3775, 0.379, 0.6364], ["Al", 0.4218, 0.8036, 0.1733], ["O", 0.6652, 0.9059, 0.3961], ["O", 0.1807, 0.8677, 0.9573], ["Al", 0.0416, 0.0382, 0.5824], ["Si", 0.6974, 0.8054, 0.476], ["Si", 0.4309, 0.2603, 0.6674], ["Si", 0.2432, 0.7475, 0.3037], ["Si", 0.1795, 0.6606, 0.6819], ["Si", 0.9495, 0.2499, 0.8311], ["O", 0.9418, 0.2348, 0.335], ["O", 0.5965, 0.3188, 0.1565], ["Si", 0.5744, 0.0084, 0.813], ["Si", 0.7282, 0.6191, 0.7191], ["Si", 0.2361, 0.4794, 0.9797], ["O", 0.3247, 0.1827, 0.7043], ["O", 0.3455, 0.2074, 0.422], ["O", 0.3448, 0.6624, 0.3692], ["O", 0.6415, 0.0253, 0.2229], ["O", 0.012, 0.734, 0.9608], ["O", 0.851, 0.9537, 0.2295], ["O", 0.4478, 0.0535, 0.8244], ["O", 0.9508, 0.5831, 0.1058], ["O", 0.4467, 0.5867, 0.5922], ["O", 0.5006, 0.2015, 0.5687], ["O", 0.1574, 0.0177, 0.5027], ["O", 0.9206, 0.5535, 0.893], ["O", 0.2001, 0.2802, 0.2685], ["O", 0.8688, 0.381, 0.1897], ["Si", 0.4966, 0.3183, 0.2427], ["O", 0.7684, 0.8514, 0.5814], ["O", 0.0616, 0.5954, 0.6809], ["Si", 0.6448, 0.2519, 0.8059], ["Si", 0.4638, 0.5946, 0.0414], ["O", 0.5797, 0.9054, 0.9019], ["O", 0.8187, 0.1604, 0.1658], ["O", 0.9005, 0.1267, 0.8534], ["O", 0.2432, 0.9891, 0.7875], ["O", 0.7304, 0.5199, 0.8101], ["O", 0.6588, 0.3071, 0.9235], ["O", 0.4711, 0.6531, 0.1706], ["O", 0.2658, 0.4994, 0.5004], ["O", 0.8907, 0.4543, 0.619], ["O", 0.7573, 0.4732, 0.0241], ["O", 0.8152, 0.9263, 0.7829], ["O", 0.9786, 0.9448, 0.9271], ["O", 0.8195, 0.2792, 0.5129], ["Si", 0.5635, 0.6143, 0.5292], ["Si", 0.9687, 0.8914, 0.246], ["O", 0.7341, 0.2985, 0.7111], ["O", 0.3991, 0.222, 0.2125], ["O", 0.1517, 0.6548, 0.3491], ["O", 0.0489, 0.971, 0.319], ["Si", 0.7212, 0.8639, 0.7076], ["O", 0.5836, 0.7479, 0.5207], ["Si", 0.8147, 0.4694, 0.9055], ["Si", 0.9078, 0.2528, 0.2051], ["Si", 0.9426, 0.4932, 0.2043], ["Al", 0.4595, 0.5712, 0.3007], ["O", 0.0127, 0.9967, 0.7137], ["O", 0.9506, 0.2656, 0.6964], ["O", 0.026, 0.2441, 0.1355], ["O", 0.2759, 0.1705, 0.9144], ["Si", 0.8973, 0.6727, 0.3817], ["O", 0.5573, 0.5667, 0.4049], ["O", 0.5015, 0.6953, 0.9599], ["Si", 0.9248, 0.9981, 0.8159], ["Si", 0.2976, 0.1914, 0.297], ["O", 0.0724, 0.4463, 0.213]]}, "structure_after_r2scan": {"lattice_angstrom": [[12.082, -0.182, 0.201], [-0.182, 11.769, -0.078], [0.201, -0.078, 12.272]], "sites_fractional": [["Si", 0.1691, 0.9841, 0.3706], ["O", 0.6781, 0.7406, 0.7522], ["Si", 0.0042, 0.6045, 0.9843], ["O", 0.5013, 0.0576, 0.3994], ["O", 0.2765, 0.755, 0.1869], ["O", 0.6567, 0.5613, 0.6147], ["O", 0.2614, 0.399, 0.8755], ["Si", 0.1259, 0.3257, 0.1724], ["O", 0.5221, 0.2789, 0.7572], ["Al", 0.6387, 0.3948, 0.0357], ["O", 0.2624, 0.5608, 0.7124], ["O", 0.2484, 0.066, 0.2938], ["O", 0.6093, 0.9445, 0.7059], ["O", 0.85, 0.6596, 0.6743], ["Si", 0.7679, 0.0531, 0.2531], ["O", 0.9354, 0.0928, 0.508], ["O", 0.0756, 0.2643, 0.8713], ["O", 0.5313, 0.4868, 0.0279], ["O", 0.218, 0.7012, 0.5591], ["O", 0.7795, 0.7211, 0.4113], ["O", 0.2196, 0.8576, 0.37], ["O", 0.1278, 0.5527, 0.9698], ["O", 0.9659, 0.7723, 0.3055], ["O", 0.8983, 0.5584, 0.3082], ["O", 0.8744, 0.3487, 0.8791], ["Si", 0.0469, 0.8651, 0.9938], ["Si", 0.197, 0.2821, 0.9153], ["O", 0.7693, 0.107, 0.3759], ["Si", 0.2444, 0.8601, 0.843], ["Si", 0.9412, 0.5862, 0.6107], ["Si", 0.4784, 0.1882, 0.4322], ["O", 0.4411, 0.4372, 0.2574], ["Si", 0.3237, 0.0945, 0.8059], ["O", 0.4763, 0.8674, 0.2864], ["O", 0.9612, 0.6404, 0.4904], ["O", 0.331, 0.5543, 0.0344], ["Si", 0.5638, 0.961, 0.3279], ["Si", 0.3418, 0.5029, 0.619], ["O", 0.5511, 0.2756, 0.357], ["O", 0.6527, 0.1195, 0.8243], ["O", 0.1828, 0.7655, 0.7661], ["Si", 0.2422, 0.6155, 0.4576], ["Si", 0.8679, 0.1759, 0.4362], ["O", 0.3697, 0.8238, 0.8606], ["Si", 0.8468, 0.3267, 0.6342], ["O", 0.025, 0.8883, 0.1224], ["O", 0.1919, 0.3506, 0.0477], ["O", 0.4277, 0.8807, 0.0625], ["Si", 0.4683, 0.8293, 0.9486], ["O", 0.3773, 0.3785, 0.6423], ["Al", 0.4169, 0.8025, 0.177], ["O", 0.6569, 0.9035, 0.3996], ["O", 0.1774, 0.8752, 0.9585], ["Al", 0.0376, 0.0389, 0.5774], ["Si", 0.6997, 0.809, 0.4779], ["Si", 0.4344, 0.2605, 0.6642], ["Si", 0.2402, 0.7396, 0.3089], ["Si", 0.178, 0.6601, 0.6818], ["Si", 0.9491, 0.2528, 0.8246], ["O", 0.9413, 0.2338, 0.3359], ["O", 0.6049, 0.3203, 0.153], ["Si", 0.5708, 0.0096, 0.8178], ["Si", 0.7266, 0.6177, 0.7157], ["Si", 0.2356, 0.4817, 0.9806], ["O", 0.3303, 0.1768, 0.7021], ["O", 0.3474, 0.2155, 0.4143], ["O", 0.3473, 0.6637, 0.3723], ["O", 0.6408, 0.0186, 0.229], ["O", 0.0086, 0.7373, 0.9675], ["O", 0.8474, 0.9443, 0.2409], ["O", 0.4457, 0.0554, 0.8294], ["O", 0.9565, 0.5766, 0.1048], ["O", 0.4448, 0.5897, 0.5985], ["O", 0.4993, 0.2089, 0.5596], ["O", 0.1532, 0.0217, 0.4967], ["O", 0.9276, 0.5542, 0.8916], ["O", 0.2085, 0.281, 0.2582], ["O", 0.872, 0.3754, 0.1886], ["Si", 0.505, 0.3181, 0.2398], ["O", 0.7665, 0.8621, 0.5804], ["O", 0.0568, 0.6006, 0.6731], ["Si", 0.6441, 0.2556, 0.8029], ["Si", 0.463, 0.5939, 0.0495], ["O", 0.5734, 0.9087, 0.9069], ["O", 0.821, 0.1512, 0.172], ["O", 0.8996, 0.127, 0.8481], ["O", 0.246, 0.9835, 0.7842], ["O", 0.7368, 0.5225, 0.8082], ["O", 0.6522, 0.3174, 0.9163], ["O", 0.4707, 0.6537, 0.1759], ["O", 0.2702, 0.4944, 0.5049], ["O", 0.891, 0.4569, 0.6135], ["O", 0.7605, 0.4779, 0.0199], ["O", 0.8132, 0.9245, 0.7814], ["O", 0.9783, 0.9456, 0.9182], ["O", 0.8223, 0.2753, 0.5152], ["Si", 0.5635, 0.6107, 0.5349], ["Si", 0.97, 0.8946, 0.2442], ["O", 0.7368, 0.2992, 0.71], ["O", 0.4078, 0.2187, 0.2095], ["O", 0.1556, 0.6401, 0.3609], ["O", 0.049, 0.978, 0.3149], ["Si", 0.7184, 0.8661, 0.7062], ["O", 0.5897, 0.7458, 0.5289], ["Si", 0.8166, 0.4724, 0.9015], ["Si", 0.9102, 0.2469, 0.2088], ["Si", 0.9472, 0.4904, 0.2045], ["Al", 0.4633, 0.5733, 0.3057], ["O", 0.0113, 0.9978, 0.7072], ["O", 0.9523, 0.2689, 0.6925], ["O", 0.0291, 0.235, 0.1404], ["O", 0.2688, 0.1707, 0.908], ["Si", 0.9015, 0.6751, 0.3793], ["O", 0.554, 0.5659, 0.4113], ["O", 0.4976, 0.6966, 0.9677], ["Si", 0.9248, 0.9967, 0.811], ["Si", 0.3029, 0.1934, 0.2922], ["O", 0.0752, 0.4442, 0.2136]]}, "run_times": ["r²SCAN and HSE06 on the channel's crystal in our DFT code (8 atoms): 8 s on 16 vCPUs (Intel Xeon).", "melt, quench and vibrations of the glass with PET-MAD, 6 runs (118 atoms): 2,426 to 2,746 s each on 4 vCPUs (AMD EPYC).", "r²SCAN relaxation of the glass in our DFT code, 6 runs (118 atoms): 82 to 181 s each on 16 vCPUs (AMD EPYC, Intel Xeon).", "levels of the glass in our DFT code, once with HSE06 and twice with dielectric-dependent PBE0, 6 runs (118 atoms): 219 to 574 s each on 16 vCPUs (AMD EPYC, Intel Xeon).", "melt and quench of the insulator on the channel with PET-MAD, 10 runs (289 atoms): 1,073 to 1,762 s each on 16 vCPUs (AMD EPYC).", "r²SCAN relaxation of the stack in our DFT code, 10 runs (385 atoms): 147 to 280 s each on 16 vCPUs (AMD EPYC)."]}